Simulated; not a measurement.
{"formula": "MgTi2O2(PO4)2", "space_group": "P2_1/c", "property": "band gap under pressure", "method": {"name": "r²SCAN, from cells of slightly less and more volume with the shape and atoms relaxed, at 0 K", "program": "dft", "known_error": "In our tests of r²SCAN on nine mostly stiff crystals without moments, the gap's dE/d ln V was on average 1.0 eV from the measured one and its dE/dP 7 meV per GPa, though a soft crystal's error per GPa can be many times that."}, "notes": ["The remaining notes are on the crystal's structure and ground state.", "In a wide-gap oxide of Ti, V, Nb, Ta, Mo or W, the gap in r²SCAN is typically 0 to 15% below the measured edge of absorption, by our tests."], "caution": "Some of these results are doubtful; see the notes after them.", "structure": {"cell": {"a": 7.36, "b": 7.404, "c": 7.323, "beta": 119.47}, "sites": [["Mg", "2a", 0, 0, 0], ["Ti", "4e", 0.2665, 0.2225, 0.793], ["P", "4e", 0.2444, 0.6216, 0.9947], ["O", "4e", 0.0593, 0.7481, 0.4134], ["O", "4e", 0.2139, 0.0034, 0.3136], ["O", "4e", 0.2313, 0.1607, 1.0015], ["O", "4e", 0.2592, 0.5083, 0.1768], ["O", "4e", 0.443, 0.7336, 0.0716]], "relaxed_in": "r²SCAN", "starting_structure": "a calculated one from the Materials Project"}, "values": {"gap_slope_with_pressure_meV_per_GPa": 7.6, "gap_slope_with_log_volume_eV": -0.82, "least_direct_gap_slope_with_log_volume_eV": null, "hydrostatic_bulk_modulus_GPa": 107}, "ground_state": {"method": "r²SCAN", "program": "dft", "energy_above_hull_meV_per_atom": 0, "band_gap_eV": 3.69, "magnetic_order": "none"}, "notes_on_the_results": {"notes": ["With 2% less and more volume (steps of 0.02 in ln V), and the shape and atoms relaxed, the pressure changes by +2.21 and −2.08 GPa, which is a bulk modulus of 107 GPa. Each 1% of volume changes a by 0.19%, b by 0.43% and c by 0.49%, and the angles too.", "The r²SCAN gap changes by +14 meV when squeezed and by −18 meV when stretched, so dE/d ln V is −0.82 eV and dE/dP is 7.6 meV per GPa.", "The least direct gap changes by +13 meV when squeezed and by −36 meV when stretched. Those make no single slope. The squeezed side alone gives a dE/d ln V of −0.63 eV and the stretched side −1.80, and neither counts as a result.", "A slope of under 1 eV in the volume is within the method's error, so even its sign is unsure."]}, "run_times": {"this_property": ["r²SCAN relaxation in a fixed cell, 9 runs (30 atoms, 5×5×5 k-mesh): from 24 s (3 steps) to 45 s (6 steps) on 16 vCPUs (AMD EPYC), summing to 5.3 min.", "r²SCAN single point with band energies, 3 runs (30 atoms, bands at 57 k-points): from 10 s (3×3×3 k-mesh) to 15 s (36 k-points) on 16 vCPUs (AMD EPYC), summing to 36 s.", "Together these used 94 vCPU-minutes."]}}